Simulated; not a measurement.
{"formula": "Ni3V2O8", "space_group": "Cmce", "property": "relaxed structure and ground state", "method": {"name": "r²SCAN+U (U = 2.4 eV on Ni and 1 eV on V)", "program": "dft", "in_general": "The crystal is relaxed with density functional theory in a plane-wave PAW code, using r²SCAN+U, with spin. That is r²SCAN, a meta-GGA functional, with Dudarev's U of 1.4 eV on Ti, 1 eV on V, 1 eV on Cr, 1.7 eV on Mn, 2.5 eV on Fe, 2.3 eV on Co, 2.4 eV on Ni, 2.7 eV on Mo and 3 eV on W. DFT starts from a learned potential's guess (PET-MAD or PET-OMat) where that lies near the starting structure, and from the starting structure too where the guess goes far. A few collinear magnetic orders are tried wherever a moment survives, and the relaxation keeps the starting symmetry unless such an order, or an order of the orbitals, lowers it. All this is at 0 K, for perfectly ordered crystals, without zero-point energy, spin–orbit coupling or long-range dispersion forces. Each U acts on the metal's d orbitals, made orthogonal to its neighbours' orbitals. Shinagawa et al. fitted the values to oxides' enthalpies and cathodes' voltages (2026, arXiv:2611.35542), and we refitted V's and Fe's to measured enthalpies, since theirs act on other orbitals and are too strong on these. With a U the d electrons can settle in several states. So where a magnetic ion's electrons have a choice of orbitals, or a magnet has little or no gap, the DFT code searches for the lowest state within the cell. Where its orbitals have less symmetry than the crystal, the atoms are free to follow. Bonding puts some charge into orbitals that are formally empty, most often under 0.4 of an electron for each orbital and spin, but up to about 0.75 in those that point at the anions around trivalent or tetravalent Mn or Ni. So a d shell's printed occupations add up to more than its ion's count, by about 0.3 for a divalent ion in an oxide, 1 for a trivalent one, 2 for a tetravalent one, and 2 to 4.5 where it is formally empty.", "caveats": ["The reference energies of O₂, F₂, Cl₂ and each metal with a U, and most values of U, were fitted to measured formation enthalpies, which may have included this crystal's."]}, "structure": {"cell": {"a": 5.92, "b": 11.402, "c": 8.238}, "sites": [["Ni", "4a", 0, 0, 0], ["Ni", "8e", 0.25, 0.1304, 0.25], ["V", "8f", 0, 0.124, 0.6188], ["O", "8f", 0, -0.0004, 0.2459], ["O", "8f", 0, 0.2489, 0.2298], ["O", "16g", 0.2338, 0.1187, 0.4992]], "relaxed_in": "r²SCAN+U (U = 2.4 eV on Ni and 1 eV on V)", "starting_structure": "a measured one from the Crystallography Open Database", "before_relaxation": {"space_group": "Cmce", "cell": {"a": 5.933, "b": 11.385, "c": 8.239}, "sites": [["Ni", "4a", 0, 0, 0], ["Ni", "8e", 0.25, 0.131, 0.25], ["V", "8f", 0, 0.124, 0.62], ["O", "8f", 0, 0.001, 0.241], ["O", "8f", 0, 0.249, 0.233], ["O", "16g", 0.237, 0.121, 0.495]]}}, "values": {"volume_Å3_per_atom": 10.69, "density_g_per_cm3": 4.85, "formation_energy_eV_per_atom": -1.895, "band_gap_eV": 2.83, "least_direct_gap_eV": 2.93, "magnetic_order": "ferrimagnetic", "net_spin_moment_μB_per_formula_unit": 2.0, "largest_atomic_spin_moment_μB": 1.68}, "measured": ["Measured at an unlisted temperature: a = 5.933 Å, b = 11.385 Å and c = 8.239 Å (Isasi, Journal of Alloys and Compounds 322, 89, 2001; COD 1526438). The relaxed volume is 0.1% smaller. In the measured cell, the relaxed fractional coordinates put every atom within 0.05 Å of its measured place."], "notes_on_the_results": {"notes": ["Relaxed Ni₃V₂O₈: space group Cmce, 26 atoms in the primitive cell, 10.69 Å³ per atom, 4.85 g/cm³", "Neighbours: Ni1 has 6 O (2 at 2.03 and 4 at 2.08 Å) [NiO₆ octahedron, angles 81 to 99°]. Ni2 has 6 O (2 at 2.01, 2 at 2.06 and 2 at 2.10 Å) [NiO₆ octahedron, angles 86 to 96°]. V has 4 O (2 at 1.70, 1 at 1.71 and 1 at 1.80 Å) [VO₄ tetrahedron]. O1 has 1 V at 1.80 Å and 3 Ni (1 at 2.03 and 2 at 2.10 Å). O2 has 1 V at 1.71 Å and 2 Ni at 2.01 Å. O3 has 1 V at 1.70 Å and 2 Ni at 2.06 and 2.08 Å. The shortest Ni–Ni distance is 2.94 Å, Ni–V 3.35 Å and V–V 3.44 Å.", "Formation energy: −1.895 eV per atom, from Ni's fitted energy, V's fitted energy and O₂'s fitted energy.", "Magnetism: undecided, since the lowest states are too close to rank with confidence. One has opposed spins and no net moment, and the results here are for another, which is ferrimagnetic, with a net moment of 2.00 μB per formula unit (μ₀M = 0.168 T). Spins are opposed in half of the Ni1–Ni2 pairs at 2.94 Å and in all of the Ni2–Ni2 pairs at 2.96 Å. The moments within atomic spheres, whose radii are about 0.4 of each atom's shortest bond and so grow with it, are Ni1 1.68; Ni2 ±1.68; V 0.04; O1 0.03; O3 0.04 and 0.00 μB.", "This is the lowest state found from 20 collinear starts. On the structure relaxed from parallel spins, rougher runs with fewer k-points give the states these energies in meV per Ni, by the share of pairs that are opposed: this order (half of Ni1–Ni2 at 2.94 Å, none of Ni1–Ni1 at 5.07 Å and all of Ni2–Ni2 at 5.08 Å), −0.3; half of Ni1–Ni2 at 2.94 Å, all of Ni1–Ni1 at 5.07 Å and all of Ni2–Ni2 at 5.08 Å, −0.2; parallel, 0; all of Ni1–Ni2 at 2.94 Å, none of Ni1–Ni1 at 5.07 Å and none of Ni2–Ni2 at 5.08 Å, +0.8. With the full k-points, and relaxed only where that promised a gain, this state lies 0.3 meV per Ni below parallel spins. Relaxing this order promised next to no gain, so its structure is the one to which the parallel start relaxed. The gap depends on the order: in r²SCAN+U and on the same k-points, the other state, with opposed spins and no net moment, has a gap that is 0.07 eV wider. In the rougher runs, an opposed order at +0.2 meV per Ni has a gap in r²SCAN+U that is 0.44 eV wider than parallel spins'. The list leaves out further states, from +0.1 up.", "Occupations of the d shells' natural orbitals, out of 1 for each spin, with U = 2.4 eV on Ni and 1 eV on V: Ni1, majority 1.00 × 3, 0.99 × 2 and minority 0.99 × 3, 0.15, 0.13; Ni2, majority 1.00 × 3, 0.99 × 2 and minority 0.99 × 3, 0.14 × 2; V, majority 0.36, 0.35, 0.33, 0.30, 0.29 and minority 0.35, 0.34, 0.32, 0.29, 0.27.", "Band gap (r²SCAN+U): 2.83 eV, from the top of the valence bands at the zone-boundary point k = (0, 1, 0) in the majority spin to the bottom of the conduction bands at a point near k = (0.06, 0, 0.42) in the other. The least direct gap within one spin is 2.93 eV, at Γ. Here k is in the reciprocal axes of the conventional cell."]}, "run_times": {"this_calculation": ["The learned potential PET-OMat, first guess at the structure, which DFT may not use (26 atoms): 10 s on 4 vCPUs (AMD EPYC).", "r²SCAN+U single point, 24 runs: from 7 s (26 atoms, 24 k-points, spin-polarised, light settings) to 3.4 min (26 atoms, 160 k-points, spin-polarised) on 4 vCPUs, summing to 14 min.", "r²SCAN+U relaxation (26 atoms, 45 k-points, spin-polarised, 6 steps): 1.9 min on 4 vCPUs (AMD EPYC 7R43).", "r²SCAN+U single point with band energies (26 atoms, 160 k-points, bands at 64 k-points, spin-polarised): 2.6 min on 4 vCPUs (Intel Xeon Platinum 8259CL).", "r²SCAN+U single point with band energies, 2 runs (26 atoms, 160 k-points, spin-polarised): 17 s (bands at 27 k-points) and 31 s (bands at 17 k-points) on 16 vCPUs.", "Together these used 86 vCPU-minutes."]}}